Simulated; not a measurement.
{"step": "Rh(cod)(Cp)* → Rh(cod)* + (Cp)*", "covered_by": "(Cp)*, 2 in the cell, or 1.3 a nm²", "abbreviations": {"cod": "1,5-cyclooctadiene, C8H12", "Cp": "cyclopentadienyl, C5H5"}, "face": "Rh(111)", "about": "Part of a network of reactions for the thermal atomic layer deposition of Rh on itself. The slab was cut from the crystal at rev-vdW-DF2's lattice (a = 3.811 Å), and is 6.6 Å thick, with its lowest 50% of atoms held. In rev-vdW-DF2's tests of this slab with Cl, CO and an adatom, a finer k-mesh than the energies' moved an energy of adsorption by up to 0.01 eV (0.6%), a wider cell (where the site was the same) by 0.04 eV (2.1%), and more held layers by 0.06 eV (3.0%), where the percentages are of those energies' mean size. The clean slab has no moment in rev-vdW-DF2, but r²SCAN+rVV10 has a magnetic state that is 3 meV an atom lower, which isn't used.", "method": "Plane-wave PAW DFT in our DFT code. rev-vdW-DF2 made the structures and vibrations, from starts that learned potentials proposed, and r²SCAN+rVV10, optB88-vdW and RPBE are single points on those structures. optB88-vdW is close kin to rev-vdW-DF2, so their agreement shows little. RPBE has no dispersion, so it binds large fragments too weakly, to the slab and to each other. A star marks what is adsorbed. Energies are electronic, with no zero-point energy unless they say so. PET-MAD ran with D3 dispersion. The slab is Rh100, with its lowest 50 atoms held, in a cell of 1.57 nm² by 27.5 Å, with a dipole correction. Its k-mesh is 2×2 shifted for structures and 3×3 for energies, which are extrapolated from a Gaussian smearing of 0.2 eV. Each energy had a search for lower electronic states. rev-vdW-DF2's also tested for a magnet, and the other methods have spin only where it found one. In a bond or a structure the slab's atoms are marked (s) and the layer's (l), and z is from the slab's highest atom under the layer alone. Atoms count as bonded within 1.22 times the sum of their covalent radii plus 0.1 Å, and hollows of different stacking aren't told apart. Wavenumbers are with the slab held still, so by the reduced mass the stretch of a bond to one of its atoms is too low, by up to about half where that atom is much the lighter. The layer is held still too, so the stretch of a heavy atom's bond to one of its light atoms can be several times too low. The layer's copies are spectators, and whatever the equation names is added to them. Every structure has that same count, which stay whole on the slab but are arranged anew, and its energy is taken against the layer alone, as its own search arranged it, which needn't be the lowest way. What is added can squeeze the spectators into the rest of a small cell, which can cost more than on a wide face at this coverage. Only a metal atom that is added, bare or in a complex, may bond to spectators, and not if one of its ligands is their like. Any other bond to one counts as another species, and so as another step. Whether such a layer would form, or last at a process's temperature, isn't tested here. Each reactant and product is at its lowest found, in a cell of its own with the whole layer. But Rh(cod)(Cp)* was sought by landing the free molecule, so a lower form may lie behind a barrier. A path may pass through such a form, and the values still count from the given one.", "the_layer_alone_in_rev-vdW-DF2": {"copies_by_their_bonds": {"C to 1 Rh (×5)": 2}}, "search": "The learned potential PET-MAD began 64 scans, tried tops in 224 further arrangements of the spectators, and refined the lowest. DFT tried 4 of its lowest paths, and a lower one may exist. Moves between sites, of the spectators too, are taken to be faster than the step.", "known_errors": ["Against 15 barriers of small molecules on Ru, Rh, Ir and NiAl, derived from measurements (three are those of functionals that match molecular beams, one of them RPBE), the mean absolute error was 0.41 eV (46% of the mean size) in rev-vdW-DF2, 0.50 (55%) in r²SCAN+rVV10, 0.35 (39%) in optB88-vdW and 0.16 (18%) in RPBE. On average rev-vdW-DF2 put the 7 from the gas 0.56 eV (77%) too low, the 5 splittings on the surface 0.29 eV (31%) too low and the 3 recombinations 0.28 eV (22%) too high. In rev-vdW-DF2, 29 differences between them of over 0.2 eV (0.87 on average) were 58% off, and 86% had the right sign. So rev-vdW-DF2 missed our pass mark (0.2 eV and 25%, with differences under 50% off and 85% right in sign). RPBE met it. Trends between faces are barely tested. No measured case had a halogen, a precursor or a large ligand, or was on Mo or a silicide.", "In all 26 whole reactions that were checked against tabulated enthalpies (of metal halides, carbonyls and RuO₄), all four methods put the way from the gaseous precursor to the film too far uphill, by a mean 1.6 to 1.9 eV a molecule (47% to 57% of the mean size). Their spread doesn't show this error, and how it's shared among the steps is unknown.", "That check is of clean faces. Among spectators only two values were checked, water's binding among O on Ru and CO's barrier to burning among O on Rh (with 0.44 of a layer, against the measured 0.5), and the mean absolute error was 0.18 eV (20% of the mean size) in rev-vdW-DF2, 0.33 (37%) in r²SCAN+rVV10, 0.18 (21%) in optB88-vdW and 0.27 (30%) in RPBE. These are too few for a pass.", "A lower arrangement may exist. A fragment that is no step's reactant has seldom had such a start.", "Of 161 random states and tops on covered faces, a search twice as long from another seed found one lower by over 0.1 eV for 29 (18%), by 1.12 eV at most, and only a higher one for 25. It found one for 1 of the 2 that had none.", "In 14 random cases with no spin in the narrower cells, VASP's r²SCAN+rVV10 gave the saddles' heights over their two ends within 0.008 eV of this program's on average (1.0% of their mean size), and 0.04 eV at worst."], "outcome": "On the lowest proposed path DFT couldn't converge this step's saddle, so the barrier is only an estimate, which may be too high or too low. The top is no stationary point: DFT relaxed it with its reacting coordinates held where PET-MAD's path was highest, and with springs on any other bond within the adsorbate that was about to part. Its distances from the slab were held too, as a first relaxation slid away from that point or was otherwise unsound. ", "in_rev-vdW-DF2": {"apart": {"Rh(cod)(Cp)*": "C to 1 Rh (×5)"}, "at_the_top": {"bonds_to_the_slab_Å": {"C22–Rh(s)": [2.13], "C24–Rh(s)": [2.21], "C26–Rh(s)": [2.24], "C28–Rh(s)": [2.19], "C30–Rh(s)": [2.18]}, "own_bonds_Å": {"Rh1–C2": 2.09, "Rh1–C4": 2.11, "C2–C4": 1.42, "C4–C6": 1.51, "C6–C9": 1.55, "Rh1–C12": 2.1, "C9–C12": 1.52, "Rh1–C14": 2.09, "C12–C14": 1.42, "C14–C16": 1.51, "C2–C19": 1.52, "C16–C19": 1.55, "Rh1–C24": 2.26, "C22–C24": 1.48, "Rh1–C26": 2.23, "C24–C26": 1.48, "C26–C28": 1.47, "C22–C30": 1.48, "C28–C30": 1.44}, "bader_charge_e": -0.09, "bader_charges_e": {"Rh1": 0.4, "C2": -0.07, "C4": -0.07, "C6": 0.05, "C9": 0.05, "C12": -0.07, "C14": -0.07, "C16": 0.05, "C19": 0.05, "C22": -0.08, "C24": -0.21, "C26": -0.22, "C28": -0.09, "C30": -0.09}, "work_function_eV": {"the_layer_alone": 4.38, "with_it": 3.59}, "wavenumbers_cm-1": "106i 12i 23 29 46 64 78 124 134 166 181 241 270 308 332 343 374 387 393 452 457 473 497 540 559 650 663 667 677 726 740 755 758 767 790 801 808 850 851 856 868 887 898 912 946 949 955 972 973 983 1020 1057 1059 1133 1150 1165 1187 1192 1204 1207 1223 1247 1277 1282 1295 1309 1311 1320 1342 1345 1415 1423 1438 1445 1449 1467 2898 2899 2927 2952 2956 2958 2960 2978 2982 2988 2994 2996 3007 3013 3020 3071 3084", "to_the_nearest_spectators_Å": ["H23–H(l) 2.15", "H29–H(l) 2.89"]}}, "notes": ["The clean face's top is no saddle.", "In RPBE the reactant lies above the free molecule at this structure, so barriers and rates from that state mean little there."], "doubts": ["The barrier to getting through the layer from the gas has no estimate here, and may be what limits this step."], "run_times": ["a search for a fragment's layers with the learned potential PET-MAD (160 atoms): 1,438 s on 16 vCPUs (AMD EPYC).", "anneals by molecular dynamics, and relaxations with a learned potential, and not DFT (120 atoms): 133 s on one shared H100.", "relaxations with a learned potential, and not DFT (120 atoms): 1 s on one shared H100.", "rev-vdW-DF2 relaxation of a slab in our DFT code, 4 runs (120 atoms): 124 to 197 s each on 16 vCPUs (AMD EPYC).", "rev-vdW-DF2 single point on a slab in our DFT code, with a search for lower electronic states, 4 runs (120 to 151 atoms): 122 to 3,857 s each on 16 vCPUs (AMD EPYC, Intel Xeon).", "a search for a fragment's poses with the learned potential PET-MAD (131 atoms): 1,422 s on 16 vCPUs (AMD EPYC).", "a search for a step's saddles with the learned potential PET-MAD, 2 runs (131 to 151 atoms): 4,294 to 17,818 s each on 16 vCPUs (AMD EPYC, Intel Xeon).", "a search for a fragment's poses among spectators with the learned potential PET-MAD (151 atoms): 611 s on 16 vCPUs (AMD EPYC).", "rev-vdW-DF2 search for a saddle and its ends in our DFT code, with the learned potential PET-MAD choosing the steps (151 atoms): 13,407 s on 16 vCPUs (Intel Xeon).", "r²SCAN+rVV10 single point on a slab in our DFT code, with a search for lower electronic states, 2 runs (120 to 151 atoms): 469 to 479 s each on 16 vCPUs (AMD EPYC).", "optB88-vdW single point on a slab in our DFT code, with a search for lower electronic states, 2 runs (120 to 151 atoms): 161 to 272 s each on 16 vCPUs (AMD EPYC, Intel Xeon).", "RPBE single point on a slab in our DFT code, with a search for lower electronic states, 2 runs (120 to 151 atoms): 100 to 128 s each on 16 vCPUs (AMD EPYC).", "rev-vdW-DF2 relaxation of a held top in our DFT code, with the learned potential PET-MAD choosing the steps (151 atoms): 607 s on 16 vCPUs (Intel Xeon).", "rev-vdW-DF2 force constants of an adsorbate by finite differences in our DFT code, 6 runs (151 atoms): 1,204 to 2,860 s each on 16 vCPUs (AMD EPYC, Intel Xeon)."]}